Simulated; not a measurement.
{"material": "Hf0.5Zr0.5O2 with La on 6.25% of the cation sites and compensating vacancies on 1.56% of the O sites, as a (001) film at -1% biaxial strain", "wanted": "its permittivity, stiffness and piezoelectric constants", "series": ["Hf0.5Zr0.5O2 with 2 X on cation sites and 1 anion vacancy, in a cell of 32 formula units, as a (001) film at -1% strain: the element X changes", "Hf0.5Zr0.5O2 with 2 La on cation sites and 1 anion vacancy, in a cell of 32 formula units, as a (001) film: the strain changes", "Fluorite oxides with 2 La on cation sites and 1 anion vacancy, in a cell of 32 formula units, as a (001) film at -1% strain: the host changes"], "method": "Plane-wave PAW DFT in our DFT code, at 0 K, in a neutral periodic cell of 32 formula units, Hf15Zr15La2O63, with a smooth cutoff centred at 570 eV (510 in HSE06). Structures were searched with the learned potential PET-MAD, and relaxed on the forces of r²SCAN+rVV10. The cations are in one fixed quasi-random arrangement. Vacancies and guest anions are on the lowest sites that a search of each stress-free phase found. The search for the tetragonal phase leans against forms in which Hf and Zr lose their eighth bond, so such a form can lie lower. The film is a bulk cell with no surfaces, whose plane is held at this strain from the same composition's stress-free polar phase (positive is tensile). It can stretch and shear out of that plane. The other phases are clamped to that plane, each in the lowest of the orientations that fit it best. One that wasn't found may last in an orientation that fits less well. Values in r²SCAN, PBEsol and LDA are each relaxed again in that functional, on its own lattice. Gaps are between the last filled and the first empty level on four k-points that include Γ, after a search for lower electronic states, and HSE06's are on the r²SCAN+rVV10 structures. Optical permittivities and Born charges are by perturbation theory, on k-points that our DFT code refines. The ions' harmonic response, the stiffness and the Berry phases are by finite differences on the k-point (¼, ¼, ¼).", "definitions": "Permittivities are relative and at fixed strain, stiffnesses are at fixed field, and piezoelectric constants are the proper ones. All are those of one domain, with no part from moving walls, hopping defects or a change of phase. Axes 1, 2 and 3 are x, y and z, which lie along or near each cell's a, b and c. In the polar phase a is the long axis, and c points along the polarisation as counted from the fluorite structure. The tetragonal phase has a cell like the fluorite's, and its fourfold axis is that of its largest shift, which is usually a. d33f is along the normal of the film, with the plane across it clamped. A mean is a third of the trace. Stiffnesses are the slopes of the stress in the strained state, and C13 is that of σ3. The effective polar frequency is that at which one vibration with all the Born charges' strength would give the ions' part of the permittivity. The shifts are means along axis 3, for a field or a strain along it, and linearity is tested only there. Coordinations are Hoppe's effective ones.", "known_errors": ["Mean errors of r²SCAN+rVV10 against measurements at room temperature, with marks that were set beforehand: monoclinic and polar fluorites' static permittivity, 17% on 4 values (mark 25%); bulk yttria-stabilised zirconia's static permittivity, 21% on 4 values (mark 20%) and 44% on 1 change with doping, which misses; doped tetragonal and cubic films' static permittivity, 41% on 6 values (mark 25%), which misses; yttria-stabilised zirconia's optical permittivity, 9% on 1 value (mark 10%).", "For HfO2 and its alloys alone, the sizes were off by these amounts: static permittivity −31 to +145% (8 values).", "For ZrO2 and its alloys alone, the sizes were off by these amounts: static permittivity −11 to +27% (6 values); optical permittivity +9% (1 value).", "Laboratories differ by up to about half on these permittivities. Stiffnesses, piezoelectric constants, strained films and uncompensated vacancies weren't checked against measurements.", "Against denser k-meshes, in one or two doped cells, the semilocal permittivities, stiffnesses and e33 moved by 0.2% at most, and the shears' e by under 2%, but the one k-point splits tetragonal HfO2's two equal principal values by up to 6%.", "In 16 polar cells VASP, along our DFT code's patterns of shifts, differed on average by 2.9% in the ions' part of ε33, 3.7% in e33 and 0.6% in C33.", "In 3 doped hafnias, the standard deviation between two or three quasi-random arrangements was 0 to 2% in the monoclinic phase's mean static permittivity, 1 to 5% in the polar one's, 18 to 39% in the tetragonal one's and 7 to 43% in e33.", "In 5 doped zirconias, the standard deviation between two or three quasi-random arrangements was 0 to 1% in the monoclinic phase's mean static permittivity, 1 to 10% in the polar one's, 2 to 7% in the tetragonal one's and 3 to 32% in e33."], "doubts": ["Some of these results are doubtful; see the notes after them."], "phases": {"polar orthorhombic (Pca2₁)": {"mean_static_permittivity": {"r²SCAN+rVV10": 23.2, "r²SCAN": 23.8, "PBEsol": 24.4, "LDA": 23.1}, "static_permittivity_normal_to_the_film": {"r²SCAN+rVV10": 25.6, "r²SCAN": 26.1, "PBEsol": 26.3, "LDA": 25.0}, "static_permittivity_11_22_33": {"r²SCAN+rVV10": [20.3, 23.6, 25.6], "r²SCAN": [20.9, 24.4, 26.1], "PBEsol": [21.4, 25.4, 26.3], "LDA": [20.2, 24.1, 25.0]}, "mean_optical_permittivity": {"r²SCAN+rVV10": 4.87, "r²SCAN": 4.84, "PBEsol": 5.3, "LDA": 5.3}, "e33_C_per_m2": {"r²SCAN+rVV10": -1.25, "r²SCAN": -1.08, "PBEsol": -1.2, "LDA": -1.45}, "e31_C_per_m2": {"r²SCAN+rVV10": -1.22, "r²SCAN": -1.38, "PBEsol": -1.11, "LDA": -0.87}, "e32_C_per_m2": {"r²SCAN+rVV10": -1.75, "r²SCAN": -1.69, "PBEsol": -1.61, "LDA": -1.6}, "e15_C_per_m2": {"r²SCAN+rVV10": -0.16, "r²SCAN": -0.23, "PBEsol": -0.15, "LDA": -0.08}, "e24_C_per_m2": {"r²SCAN+rVV10": 0.7, "r²SCAN": 0.69, "PBEsol": 0.74, "LDA": 0.77}, "d33f_pm_per_V": {"r²SCAN+rVV10": -3.45, "r²SCAN": -2.96, "PBEsol": -3.41, "LDA": -3.96}, "C11_C22_C33_GPa": {"r²SCAN+rVV10": [391, 366, 380], "r²SCAN": [376, 367, 383], "PBEsol": [376, 356, 368], "LDA": [406, 371, 381]}, "C23_C13_C12_GPa": {"r²SCAN+rVV10": [133, 126, 161], "r²SCAN": [132, 119, 153], "PBEsol": [130, 125, 158], "LDA": [138, 140, 174]}, "C44_C55_C66_GPa": {"r²SCAN+rVV10": [89, 86, 123], "r²SCAN": [87, 81, 118], "PBEsol": [82, 81, 116], "LDA": [87, 88, 124]}, "gap_eV": {"r²SCAN+rVV10": 3.99, "r²SCAN": 4.02, "PBEsol": 3.5, "LDA": 3.48, "HSE06": 5.06}, "lattice_constants_A": {"r²SCAN+rVV10": [5.228, 5.015, 5.143], "r²SCAN": [5.245, 5.027, 5.157], "PBEsol": [5.219, 5.01, 5.137], "LDA": [5.173, 4.972, 5.096]}, "what_explains_them_in_r²SCAN+rVV10": {"angles_deg": [89.7, 90.0, 90.0], "volume_per_cation_site_A3": 33.71, "density_g_per_cm3": 8.206, "by_element": {"La": {"coordination": 6.5, "bond_A": 2.387, "bader_charge_e": 2.13, "mean_born_charge_e": 4.32, "shift_against_O_pm_per_MV_per_cm": 1.04, "shift_against_O_pm_per_percent_of_strain": -1.8}, "Hf": {"coordination": 6.7, "bond_A": 2.126, "bader_charge_e": 2.72, "mean_born_charge_e": 5.23, "shift_against_O_pm_per_MV_per_cm": 0.86, "shift_against_O_pm_per_percent_of_strain": -0.94}, "Zr": {"coordination": 6.6, "bond_A": 2.134, "bader_charge_e": 2.68, "mean_born_charge_e": 5.3, "shift_against_O_pm_per_MV_per_cm": 0.86, "shift_against_O_pm_per_percent_of_strain": -0.96}, "O": {"coordination": 3.3, "bond_A": 2.134, "bader_charge_e": -1.35, "mean_born_charge_e": -2.64}}, "mean_stress_in_the_plane_GPa": -4.3, "anions'_mean_polar_shift_A": 0.286, "vacancies'_and_guest_anions'_sites": [{"what": "anion vacancy", "bonded_sites": ["Hf", "La", "Zr"], "nearest_dopant_A": 2.0}], "effective_polar_frequency_per_cm": 303, "ions'_part_of_the_permittivity_33": {"linear": 20.8, "between fields of ±1 MV/cm": 20.8}, "with_the_ions_clamped": {"e33_C_per_m2": 0.62, "C33_GPa": 430}, "ions'_part_of_e33_C_per_m2": {"linear": -1.87, "between strains of ±0.5%": -1.87}}}, "tetragonal (P4₂/nmc)": {"orientation": "It has its fourfold axis in the film's plane.", "mean_static_permittivity": {"r²SCAN+rVV10": 53.7, "PBEsol": 59.5, "LDA": 46.6}, "static_permittivity_normal_to_the_film": {"r²SCAN+rVV10": 52.9, "PBEsol": 57.2, "LDA": 57.2}, "static_permittivity's_principal_values": {"r²SCAN+rVV10": [20.9, 50.5, 89.8], "PBEsol": [22.6, 55.6, 100.2], "LDA": [22.1, 54.3, 63.5]}, "mean_optical_permittivity": {"r²SCAN+rVV10": 4.88, "PBEsol": 5.31, "LDA": 5.35}, "gap_eV": {"r²SCAN+rVV10": 4.43, "PBEsol": 3.98, "LDA": 3.91, "HSE06": 5.58}, "lattice_constants_A": {"r²SCAN+rVV10": [5.228, 5.015, 5.131], "PBEsol": [5.219, 5.01, 5.121], "LDA": [5.173, 4.972, 5.076]}, "share_of_Hf_and_Zr_with_eight_bonds_of_those_that_vacancies_allow": {"r²SCAN+rVV10": 0.69, "PBEsol": 0.69, "LDA": 0.95}, "no_value": {"r²SCAN": "It distorted past our own limits for counting it as that phase. It ended 0.28 Å rms from the pure tetragonal phase, with 1 atom over 0.7 Å from its sites, and 32% of the way to the polar phase."}, "what_explains_them_in_r²SCAN+rVV10": {"angles_deg": [89.5, 89.7, 90.0], "volume_per_cation_site_A3": 33.64, "density_g_per_cm3": 8.225, "by_element": {"La": {"coordination": 7.1, "bond_A": 2.413, "bader_charge_e": 2.14, "mean_born_charge_e": 4.28, "shift_against_O_pm_per_MV_per_cm": 1.51}, "Hf": {"coordination": 6.4, "bond_A": 2.119, "bader_charge_e": 2.73, "mean_born_charge_e": 5.27, "shift_against_O_pm_per_MV_per_cm": 2.15}, "Zr": {"coordination": 6.7, "bond_A": 2.149, "bader_charge_e": 2.69, "mean_born_charge_e": 5.37, "shift_against_O_pm_per_MV_per_cm": 1.96}, "O": {"coordination": 3.3, "bond_A": 2.143, "bader_charge_e": -1.36, "mean_born_charge_e": -2.67}}, "mean_stress_in_the_plane_GPa": -3.9, "anions'_mean_tetragonal_shift_along_a_b_c_A": [0.26, 0.02, 0.06], "vacancies'_and_guest_anions'_sites": [{"what": "anion vacancy", "bonded_sites": ["Hf", "La", "Zr", "Zr"], "nearest_dopant_A": 2.1}], "effective_polar_frequency_per_cm": 186, "ions'_part_of_the_permittivity_33": {"linear": 47.9, "between fields of ±1 MV/cm": 49.7}}}, "monoclinic (P2₁/c)": {"orientation": "It has its long axis (when stress-free) along the film's normal and its twofold axis in the film's plane.", "mean_static_permittivity": {"r²SCAN+rVV10": 18.7, "r²SCAN": 19.2, "PBEsol": 19.6, "LDA": 18.6}, "static_permittivity_normal_to_the_film": {"r²SCAN+rVV10": 16.3, "r²SCAN": 16.6, "PBEsol": 16.8, "LDA": 15.9}, "static_permittivity's_principal_values": {"r²SCAN+rVV10": [15.9, 19.8, 20.5], "r²SCAN": [16.2, 20.4, 20.9], "PBEsol": [16.5, 20.7, 21.6], "LDA": [15.7, 19.5, 20.5]}, "mean_optical_permittivity": {"r²SCAN+rVV10": 4.76, "r²SCAN": 4.71, "PBEsol": 5.15, "LDA": 5.16}, "gap_eV": {"r²SCAN+rVV10": 4.02, "r²SCAN": 4.06, "PBEsol": 3.53, "LDA": 3.49, "HSE06": 5.08}, "lattice_constants_A": {"r²SCAN+rVV10": [5.228, 5.015, 5.313], "r²SCAN": [5.245, 5.027, 5.35], "PBEsol": [5.219, 5.01, 5.327], "LDA": [5.173, 4.972, 5.272]}, "what_explains_them_in_r²SCAN+rVV10": {"angles_deg": [97.7, 90.1, 90.0], "volume_per_cation_site_A3": 34.51, "density_g_per_cm3": 8.017, "by_element": {"La": {"coordination": 6.0, "bond_A": 2.354, "bader_charge_e": 2.13, "mean_born_charge_e": 4.33, "shift_against_O_pm_per_MV_per_cm": 0.69}, "Hf": {"coordination": 6.6, "bond_A": 2.119, "bader_charge_e": 2.71, "mean_born_charge_e": 5.17, "shift_against_O_pm_per_MV_per_cm": 0.47}, "Zr": {"coordination": 6.6, "bond_A": 2.131, "bader_charge_e": 2.67, "mean_born_charge_e": 5.23, "shift_against_O_pm_per_MV_per_cm": 0.47}, "O": {"coordination": 3.3, "bond_A": 2.13, "bader_charge_e": -1.35, "mean_born_charge_e": -2.61}}, "mean_stress_in_the_plane_GPa": -4.8, "vacancies'_and_guest_anions'_sites": [{"what": "anion vacancy", "bonded_sites": ["Hf", "La", "Zr"], "nearest_dopant_A": 2.1}], "effective_polar_frequency_per_cm": 343, "ions'_part_of_the_permittivity_33": {"linear": 11.8, "between fields of ±1 MV/cm": 11.8}}}}, "changes": {"from": "Hf0.5Zr0.5O2 with La on 6.25% of the cation sites and compensating vacancies on 1.56% of the O sites, as a (001) film at 0% biaxial strain", "the polar phase's static permittivity normal to the film": {"r²SCAN+rVV10": 0.0, "r²SCAN": -0.3, "PBEsol": -0.2, "LDA": 0.0, "methods_agree_on_the_sign": "too close to tell"}, "the polar phase's e33, in C/m²": {"r²SCAN+rVV10": 0.28, "r²SCAN": 0.31, "PBEsol": 0.26, "LDA": 0.21, "methods_agree_on_the_sign": "yes"}, "the polar phase's d33 with its plane clamped, in pm/V": {"r²SCAN+rVV10": 0.9, "r²SCAN": 0.95, "PBEsol": 0.85, "LDA": 0.74, "methods_agree_on_the_sign": "yes"}, "the monoclinic phase's static permittivity normal to the film, with its long axis (when stress-free) along the film's normal and its twofold axis in the film's plane": {"r²SCAN+rVV10": -0.2, "r²SCAN": -0.3, "PBEsol": -0.2, "LDA": -0.2, "methods_agree_on_the_sign": "too close to tell"}}, "r²SCAN+rVV10_structure_of_the_polar_phase": {"cell_A": [[10.457, 0.0, 0.0], [0.0, 10.031, 0.0], [0.005, 0.052, 10.286]], "fractional_positions": {"La": "0.9923 0.0006 0.9920; 0.7520 0.5100 0.7510", "Hf": "0.9840 0.9892 0.5008; 0.0200 0.7578 0.2486; 0.9840 0.4878 0.4971; 0.0130 0.2605 0.7473; 0.7354 0.7603 0.4923; 0.7343 0.2563 0.5007; 0.4975 0.7638 0.7400; 0.5148 0.7589 0.2476; 0.4865 0.4882 0.0055; 0.4862 0.4869 0.5039; 0.5160 0.2527 0.7527; 0.2668 0.9905 0.2486; 0.2376 0.7544 0.9994; 0.2329 0.7577 0.4958; 0.2350 0.2634 0.0053", "Zr": "0.0206 0.7521 0.7445; 0.9883 0.4878 0.9996; 0.0186 0.2618 0.2550; 0.7624 0.9833 0.7422; 0.7674 0.9938 0.2563; 0.7383 0.7662 0.0178; 0.7670 0.4899 0.2519; 0.7337 0.2589 0.0043; 0.4846 0.9919 0.9977; 0.4832 0.9929 0.4970; 0.5164 0.2585 0.2524; 0.2594 0.9915 0.7498; 0.2682 0.4847 0.7494; 0.2695 0.4917 0.2537; 0.2343 0.2561 0.5005", "O": "0.8553 0.8338 0.8645; 0.8814 0.8454 0.6201; 0.8720 0.8527 0.3757; 0.8760 0.8453 0.1344; 0.9519 0.5817 0.8138; 0.8227 0.5907 0.5418; 0.9398 0.5840 0.3063; 0.8090 0.5817 0.0420; 0.8757 0.3356 0.8805; 0.8822 0.3514 0.6212; 0.8671 0.3536 0.3769; 0.8833 0.3594 0.1295; 0.9281 0.0819 0.7815; 0.8092 0.0782 0.5545; 0.9370 0.0889 0.3209; 0.8066 0.0952 0.0843; 0.6147 0.8587 0.8720; 0.6261 0.8870 0.6225; 0.6155 0.8912 0.3749; 0.6299 0.9011 0.1275; 0.5837 0.6460 0.5901; 0.6875 0.6652 0.3118; 0.5705 0.6572 0.0732; 0.6099 0.3791 0.8836; 0.6255 0.3802 0.6221; 0.6207 0.3972 0.3773; 0.6319 0.3952 0.1289; 0.6763 0.1416 0.8302; 0.5679 0.1516 0.5763; 0.6807 0.1606 0.3253; 0.5599 0.1605 0.0733; 0.3649 0.8538 0.8712; 0.3768 0.8549 0.6180; 0.3660 0.8532 0.3702; 0.3873 0.8538 0.1205; 0.4639 0.5874 0.8240; 0.3274 0.5940 0.5748; 0.4387 0.5917 0.3269; 0.3228 0.5898 0.0718; 0.3680 0.3544 0.8758; 0.3838 0.3511 0.6264; 0.3713 0.3558 0.3784; 0.3822 0.3535 0.1273; 0.4293 0.0852 0.8174; 0.3159 0.0891 0.5712; 0.4335 0.0886 0.3200; 0.3151 0.0866 0.0678; 0.1255 0.8772 0.8634; 0.1320 0.8930 0.6186; 0.1176 0.8950 0.3741; 0.1448 0.8824 0.1306; 0.1990 0.6522 0.8200; 0.0733 0.6542 0.5659; 0.1861 0.6593 0.3207; 0.0654 0.6623 0.0645; 0.1217 0.3898 0.8767; 0.1332 0.3929 0.6275; 0.1209 0.3961 0.3778; 0.1372 0.4063 0.1277; 0.1719 0.1502 0.8335; 0.0664 0.1600 0.5667; 0.1880 0.1594 0.3223; 0.0757 0.1791 0.0852"}}, "notes_on_the_results": {"doubts": ["In r²SCAN+rVV10 and PBEsol the tetragonal cell has distorted with the cell's own period, and only 69% of the Hf and Zr that could have eight bonds keep them. That can halve its permittivity. The other methods are in a less distorted form."]}, "run_times": ["one phase's search with PET-MAD, and its r²SCAN+rVV10 relaxations in our DFT code, 6 runs (95 atoms): 694 to 3,458 s each on 4 vCPUs (AMD EPYC).", "one phase's r²SCAN+rVV10 relaxations in our DFT code as a clamped film, with starts and steps from PET-MAD, 3 runs (95 atoms): 194 to 413 s each on 8 vCPUs (AMD EPYC, Intel Xeon).", "r²SCAN+rVV10 relaxations and responses to fields and strains, for 3 phases, in our DFT code (95 atoms): 6,717 s on 16 vCPUs (AMD EPYC 9755).", "the phases relaxed again in r²SCAN, in our DFT code, with steps from PET-MAD (95 atoms): 247 s on 8 vCPUs (Intel Xeon).", "r²SCAN relaxations and responses to fields and strains, for 2 phases, in our DFT code (95 atoms): 2,130 s on 16 vCPUs (Intel Xeon 6975P-C).", "the phases relaxed again in PBEsol, in our DFT code, with steps from PET-MAD (95 atoms): 340 s on 8 vCPUs (Intel Xeon).", "PBEsol relaxations and responses to fields and strains, for 3 phases, in our DFT code (95 atoms): 2,440 s on 16 vCPUs (AMD EPYC).", "the phases relaxed again in LDA, in our DFT code, with steps from PET-MAD (95 atoms): 162 s on 8 vCPUs (AMD EPYC).", "LDA relaxations and responses to fields and strains, for 3 phases, in our DFT code (95 atoms): 910 s on 16 vCPUs (AMD EPYC).", "HSE06 single points in our DFT code, with a search for lower electronic states (95 atoms): 2,117 s on 16 vCPUs (Intel Xeon)."]}